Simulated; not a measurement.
{"formula": "ZnGa2S4", "space_group": "I-42m", "property": "electric field gradients and quadrupole couplings", "method": {"name": "r²SCAN", "program": "dft", "known_error": "In our tests on 74 crystals, 83 quadrupole couplings of various elements lay typically 10% from the measured ones, and within 25% four times in five, though small ones can be far off."}, "notes": ["The gradients are for atoms at rest. Vzz is the tensor's principal value of largest size. A coupling is the size of eQVzz/h, for the isotope's tabulated quadrupole moment Q (Stone, IAEA, INDC(NDS)-0833, 2021).", "The remaining notes are on the crystal's structure and ground state.", "The gap in r²SCAN is typically 20 to 30% too narrow, by our tests."], "caution": "The crystal's structure or ground state is in some doubt; see the notes after the results.", "structure": {"cell": {"a": 5.192, "c": 10.801}, "sites": [["Zn", "2a", 0, 0, 0], ["Ga", "4d", 0, 0.5, 0.25], ["S", "8i", 0.2392, 0.2392, 0.377]], "relaxed_in": "r²SCAN", "starting_structure": "a calculated one from the Alexandria database"}, "values": {"sites": {"Zn": {"Vzz_1e21_V_per_m2": -1.52, "asymmetry": 0.0, "isotope": "67Zn", "quadrupole_coupling_size_MHz": 4.5, "highest_NQR_line_MHz": 1.35}, "Ga": {"Vzz_1e21_V_per_m2": 0.47, "asymmetry": 0.0, "Vzz_axis": "along c", "isotope": "69Ga", "quadrupole_coupling_size_MHz": 1.94, "highest_NQR_line_MHz": 0.972}, "S": {"Vzz_1e21_V_per_m2": -10.6, "asymmetry": 0.47, "isotope": "33S", "quadrupole_coupling_size_MHz": 17.8, "highest_NQR_line_MHz": 9.24}}}, "ground_state": {"method": "r²SCAN", "program": "dft", "energy_above_hull_meV_per_atom": 9, "magnetic_order": "none"}, "notes_on_the_results": {"notes": ["By Löwdin's projections, Ga's p orbital along the axis of Vzz holds 0.56 electrons, and the two across it 0.56 each on average. These counts move charge from anions to cations, so they compare only between sites with like neighbours, and to about 0.03 electron. In our tests an imbalance of under 0.2 electron followed the gradient poorly.", "The remaining notes are on the crystal's structure and ground state.", "The crystal lies 9 meV per atom above another structure of this formula, one from the Materials Project in space group I-4."]}, "run_times": {"this_property": ["r²SCAN single point with electric field gradients (7 atoms, 245 k-points): 7 s on 4 vCPUs (AMD EPYC).", "r²SCAN single point (7 atoms, 245 k-points): 9 s on 4 vCPUs (AMD EPYC).", "Together these used 64 vCPU-seconds."]}}